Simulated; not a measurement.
{"formula": "KAsSe2", "space_group": "Cc", "property": "spin–orbit splittings at the band edges", "method": {"name": "r²SCAN with spin–orbit coupling", "program": "dft", "known_error": "In our tests on 11 semiconductors with no atom heavier than tellurium, r²SCAN's split-off energies were typically 5% under the measured ones (in Carrier and Wei, arXiv:cond-mat/0403409), while its gaps are usually too narrow, and its spin splittings have had only one test against measurement (Sakano et al., arXiv:1205.3005)."}, "notes": ["The bands, and so the gap, were made self-consistent with spin–orbit coupling, with no atom moved.", "Coordinates of k are in the reciprocal axes of the conventional cell.", "The remaining notes are on the crystal's structure and ground state.", "The gap in r²SCAN+rVV10 is typically 20 to 30% too narrow, by our tests."], "values": {"r²SCAN_gap_without_the_coupling_eV": 1.8, "r²SCAN_gap_with_the_coupling_eV": 1.72, "valence_top_at": "near k = (0, 0.33, 0)", "conduction_bottom_at": "near k = (0.04, 0.99, 0.16)", "valence_spin_splitting_meV": 67, "conduction_spin_splitting_meV": 6}, "structure": {"cell": {"a": 7.725, "b": 10.443, "c": 12.548, "beta": 106.95}, "sites": [["K", "4a", 0, 0.0304, 0], ["K", "4a", 0.205, 0.2778, 0.7652], ["As", "4a", 0.1005, 0.4086, 0.092], ["As", "4a", 0.2771, 0.1775, 0.3233], ["Se", "4a", 0.0565, 0.0242, 0.2613], ["Se", "4a", 0.106, 0.3786, 0.2885], ["Se", "4a", 0.3022, 0.2615, 0.0567], ["Se", "4a", 0.3045, 0.1973, 0.5234]], "relaxed_in": "r²SCAN+rVV10", "starting_structure": "a measured one from the Crystallography Open Database"}, "ground_state": {"method": "r²SCAN+rVV10", "program": "dft", "energy_above_hull_meV_per_atom": 0, "magnetic_order": "none"}, "notes_on_the_results": {"notes": ["Without the coupling, neither edge is a threefold level that lies clear of the other bands, so no split-off energy is given.", "Spins at the valence edge: the band's two branches lie 67 meV apart, with their spins along [1 0 −2]. The edge is a valley away from the k-points at which time reversal makes them meet, so it has no linear coefficient. Of such points the band comes nearest to the edge at the zone-boundary point k = (0, 0, 0.5), 69 meV lower, near which its branches part by 2αk, with α of 0.44 eV Å roughly along [1 0 0], 0.15 roughly along [1 0 3], and next to nothing at right angles to both.", "Spins at the conduction edge: the band's two branches lie 6.3 meV apart. The edge lies 0.097 Å⁻¹ from the zone-boundary point k = (0, 1, 0), where time reversal makes them meet, and 32 meV lower than the band there. That is more than the splitting, so the edge has been moved by something else, and no linear coefficient describes it. Close to that point the band's branches part by 2αk, with α of 0.17 eV Å roughly along [1 0 2] and next to nothing across it, which doesn't count as the edge's."]}, "run_times": {"this_property": ["r²SCAN single point (16 atoms, 24 k-points): 18 s on 4 vCPUs (AMD EPYC).", "r²SCAN single point (16 atoms, 75 k-points): 26 s on 16 vCPUs (Intel Xeon).", "r²SCAN single point with band energies, 2 runs (16 atoms, 24 k-points): 27 s (bands at 58 k-points) and 29 s (bands at 80 k-points) on 16 vCPUs (AMD EPYC).", "r²SCAN single point with band energies (16 atoms, 24 k-points, bands at 10 k-points): 32 s on 4 vCPUs (AMD EPYC).", "r²SCAN+SOC single point with band energies (16 atoms, 24 k-points, with a search for the band edges over many further k-points): 2.8 min on 16 vCPUs (AMD EPYC).", "Together these used 69 vCPU-minutes."]}}